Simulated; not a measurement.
{"formula": "Y4InSnN", "space_group": "Cmcm", "property": "orbital make-up of the electronic states", "method": {"name": "r²SCAN, with Löwdin's projections of the states", "program": "our DFT code", "known_error": "In our tests on 61 crystals, our DFT code and VASP agreed within 0.05 eV on a centre and 1 point on a share nine times in ten, but another choice of orbitals often changes a share by 10 to 60% of itself, and typically moves a centre by 0.1 eV, or by 0.3 for an early metal's d and 0.7 for a metal's p."}, "notes": ["Our DFT code projects the states on free atoms' orbitals, made orthogonal by Löwdin's method, and our own script averages over energy, so counts and shares are approximate.", "A shell's centre is the mean energy of the middle 80% of its filled states, over all its element's atoms, and its marks are the means around their 10% and 90% points. Its count includes its share of the bonds, so a formally empty shell has one too.", "What a shell has below the lowest energy that is counted, as in the 2s bands of N, O and F, is left out, so its count can be short.", "Energies are from the Fermi level, and states are counted down to −12 eV, or −17 for In 5s and Sn 5s. A shell may have gaps between its marks, so its centre is a mean and needn't be a level. Weight in a distant band can pull a mark far out, and the centre too.", "Densities of states are of both spins, and are converged to about 5%, except beside narrow peaks and in dips. Those at the Fermi level are averaged over about 0.1 eV, so beside a steep edge they take in its tail.", "The rest of the states lies in shells that aren't named, such as most elements' outer s, or in no orbital, as between the atoms. Most metals' empty p shells aren't projected on, so their neighbours' counts and shares take in part of that weight.", "The d shell of Y is wide enough to take in part of the neighbours' states, so its weight in the filled states and at the Fermi level can be too high.", "These states are calculated without spin–orbit coupling, which would split In 5p and Sn 5p."], "caution": "The crystal's structure or ground state is in some doubt; see the notes after the results.", "structure": {"cell": {"a": 6.639, "b": 16.077, "c": 6.638}, "sites": [["Y", "4c", 0, 0.0875, 0.25], ["Y", "4c", 0, 0.4107, 0.25], ["Y", "8d", 0.25, 0.25, 0], ["In", "4c", 0, 0.8896, 0.25], ["Sn", "4c", 0, 0.6092, 0.25], ["N", "4c", 0, 0.2514, 0.25]], "relaxed_in": "r²SCAN", "starting_structure": "a calculated one from the Alexandria database"}, "values": {"filled_shells": {"Y 4d": {"electrons_per_atom": 1.8, "centre_eV": -2.39, "lower_mark_eV": -5.5, "upper_mark_eV": -0.8}, "In 5s": {"electrons_per_atom": 1.2, "centre_eV": -5.75, "lower_mark_eV": -6.1, "upper_mark_eV": -3.9}, "In 5p": {"electrons_per_atom": 2.7, "centre_eV": -1.46, "lower_mark_eV": -3.1, "upper_mark_eV": -0.7}, "Sn 5s": {"electrons_per_atom": 1.4, "centre_eV": -7.66, "lower_mark_eV": -8.0, "upper_mark_eV": -6.0}, "Sn 5p": {"electrons_per_atom": 3.3, "centre_eV": -2.14, "lower_mark_eV": -3.3, "upper_mark_eV": -1.2}, "N 2p": {"electrons_per_atom": 4.1, "centre_eV": -3.94, "lower_mark_eV": -4.8, "upper_mark_eV": -2.7}}, "states_at_the_fermi_level_per_eV_per_atom": 0.1, "mean_states_per_eV_per_atom_in_ranges_from_the_fermi_level": {"−1.5 to 0 eV": 0.54, "−0.3 to 0 eV": 0.061, "0 to 0.3 eV": 0.46, "0 to 1.5 eV": 0.68}, "shares_at_the_fermi_level_percent": {"Y 4d": 80, "In 5p": 10, "Sn 5p": 4, "N 2p": 1, "In 5s": 1, "Sn 5s": 1, "the rest": 5}, "states_at_the_fermi_level_per_eV_per_atom_of_its_element": {"Y 4d": 0.15, "In 5s": 0.005, "In 5p": 0.07, "Sn 5s": 0.004, "Sn 5p": 0.026, "N 2p": 0.007}}, "ground_state": {"method": "r²SCAN", "program": "our DFT code", "energy_above_hull_meV_per_atom": 42, "magnetic_order": "none"}, "notes_on_the_results": {"notes": ["Within 1.5 eV of the Fermi level the density of states, per eV and atom and averaged over about 0.1 eV, is highest (1.15) at −1.35 eV. It stays above half of that from −1.58 to −0.83 eV, which reaches beyond those 1.5 eV. Within 1.5 eV of the Fermi level it is lowest (0.059) at −0.15 eV.", "The remaining notes are on the crystal's structure and ground state.", "The ground state's bands, in r²SCAN, touch or overlap only slightly, and that functional can close a real gap."]}, "run_times": {"this_property": ["Our DFT code, r²SCAN single point with density of states (14 atoms, 6×6×6 k-mesh, 1,210-point k-mesh for the density of states): 86 s on 16 vCPUs (Intel Xeon)."]}}